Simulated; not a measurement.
{"formula": "ZrTi3Sb4", "space_group": "R3", "property": "surface energy and work function", "of": {"face": "(1 0 -1 1)", "terminations": ["Ti, with Sb at 0.09 Å, Sb at 1.08 Å, Ti at 1.19 Å and Zr at 2.74 Å beneath it as cut", "TiSb, with Sb at 1.06 Å beneath it as cut"]}, "method": {"name": "r²SCAN on a slab", "program": "dft", "known_error": "In our r²SCAN tests, work functions were 0.2 eV too low on average and up to 0.7 (37 faces of 16 crystals), and five elements' mean surface energies within 21% of measurement; compounds' are untested."}, "notes": ["The surface stress is rough: in our test on one face of a metal, it went from 0.8 to 1.9 N/m with the mesh and the thickness.", "The cut breaks 16.7 Ti–Sb (2.81 to 3.00 Å), 10.0 Ti–Ti (3.36 to 3.37 Å), 3.3 Zr–Sb (3.04 Å) and 3.3 Zr–Ti (3.35 Å) bonds per nm², for the two new faces together.", "The slab's two sides differ, so its energy and stress are their means, and any pair of numbers is in the order of the terminations.", "The slab is bare and stoichiometric. A learned potential (PET-OMat) chose its cut and starting positions, from which r²SCAN relaxed it, with its middle held. A reconstruction may have been missed, and no other thickness was tried.", "The values leave out spin–orbit coupling."], "structure": {"cell": {"a": 7.731, "c": 9.506}, "sites": [["Zr", "3a", 0, 0, 0], ["Ti", "9b", 0.0214, 0.7604, 0.4774], ["Sb", "3a", 0, 0, 0.6955], ["Sb", "9b", 0.1041, 0.3978, 0.9127]], "relaxed_in": "r²SCAN", "starting_structure": "a calculated one from the Open Quantum Materials Database", "slab": {"atoms": 24, "thickness_A": 16.4, "surface_cell": {"a": 5.47, "b": 5.47, "gamma": 90.2}}}, "values": {"mean_surface_energy_J_per_m2": 0.97, "work_function_eV": [4.33, 4.22], "mean_tensile_surface_stress_averaged_over_directions_N_per_m": 1.7, "outer_atoms_move_out_from_slab_middle_A": [{"Ti": -0.25}, {"Sb": 0.22, "Ti": -0.33}]}, "ground_state": {"method": "r²SCAN", "program": "dft", "energy_above_hull_meV_per_atom": 50, "magnetic_order": "none"}, "run_times": {"this_property": ["The learned potential PET-OMat, first guess at the structure, which DFT may not use (8 atoms): 10 s on 4 vCPUs (AMD EPYC).", "The learned potential PET-OMat, screening and relaxations of candidate slabs, 3 runs (at most 112 atoms): from 47 s (1 face) to 2.6 min (12 faces) on 16 vCPUs, summing to 4.7 min.", "r²SCAN relaxation in a fixed cell, 5 runs (cell with vacuum): from 43 s (24 atoms, 49 k-points, 6 steps) to 3.1 min (24 atoms, 35 k-points, 11 steps) on 16 vCPUs, summing to 11 min.", "r²SCAN single point, 10 runs: from 26 s (8 atoms, 1,200 k-points) to 3.5 min (48 atoms, 40 k-points, cell with vacuum) on 16 vCPUs, summing to 17 min.", "Together these used 8.8 vCPU-hours.", "These runs were for 5 cuts of its faces together."]}}